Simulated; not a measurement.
{"formula": "Ag2SeF6", "space_group": "C2/m", "property": "orbital make-up of the electronic states", "method": {"name": "r²SCAN, with Löwdin's projections of the states", "program": "our DFT code", "known_error": "In our tests on 61 crystals, our DFT code and VASP agreed within 0.05 eV on a centre and 1 point on a share nine times in ten, but another choice of orbitals often changes a share by 10 to 60% of itself, and typically moves a centre by 0.1 eV, or by 0.3 for an early metal's d and 0.7 for a metal's p."}, "notes": ["Our DFT code projects the states on free atoms' orbitals, made orthogonal by Löwdin's method, and our own script averages over energy, so counts and shares are approximate.", "A shell's centre is the mean energy of the middle 80% of its filled states, over all its element's atoms, and its marks are the means around their 10% and 90% points. Its count includes its share of the bonds, so a formally empty shell has one too.", "What a shell has below the lowest energy that is counted, as in the 2s bands of N, O and F, is left out, so its count can be short.", "Energies are from the valence-band top, and states are counted down to −12 eV. A shell may have gaps between its marks, so its centre is a mean and needn't be a level. Weight in a distant band can pull a mark far out, and the centre too.", "The shares of the highest filled and the lowest empty state are means over any states that are degenerate with them. Those within 0.3 eV can differ, since a flatter band nearby can outweigh that state.", "These states are calculated without spin–orbit coupling, which would split Se 4p.", "The remaining notes are on the crystal's structure and ground state.", "r²SCAN puts Cu's and Ag's filled d levels too high, so such a compound's gap is typically 1 to 2 eV too narrow, and can close."], "caution": "Some of these results are doubtful; see the notes after them.", "structure": {"cell": {"a": 6.747, "b": 7.323, "c": 5.803, "beta": 113.77}, "sites": [["Ag", "4i", 0.3525, 0, 0.6293], ["Se", "2a", 0, 0, 0], ["F", "4i", 0.2938, 0, 0.0199], ["F", "8j", 0.0867, 0.1786, 0.2724]], "relaxed_in": "r²SCAN", "starting_structure": "a calculated one from the Alexandria database"}, "values": {"filled_shells": {"Ag 4d": {"electrons_per_atom": 9.9, "centre_eV": -1.36, "lower_mark_eV": -2.9, "upper_mark_eV": -0.7}, "Se 4p": {"electrons_per_atom": 1.7, "centre_eV": -7.42, "lower_mark_eV": -7.7, "upper_mark_eV": -5.6}, "F 2p": {"electrons_per_atom": 5.5, "centre_eV": -4.49, "lower_mark_eV": -6.7, "upper_mark_eV": -2.6}}, "shares_within_0.3_eV_of_the_valence_band_top_percent": {"Ag 4d": 48, "F 2p": 40, "the rest": 12}, "shares_within_0.3_eV_of_the_conduction_band_bottom_percent": {"Se 4p": 20, "F 2p": 17, "Ag 4d": 3, "the rest": 60}, "shares_of_the_highest_filled_state_percent": {"Ag 4d": 50, "F 2p": 39, "the rest": 11}, "shares_of_the_lowest_empty_state_percent": {"Se 4p": 16, "F 2p": 16, "Ag 4d": 3, "the rest": 65}}, "ground_state": {"method": "r²SCAN", "program": "our DFT code", "energy_above_hull_meV_per_atom": 56, "magnetic_order": "none"}, "notes_on_the_results": {"notes": ["The rest of the states lies in shells that aren't named, such as most elements' outer s, or in no orbital, as between the atoms. At the conduction-band bottom it is so large that the named shells are a poor description. Most metals' empty p shells aren't projected on, so their neighbours' counts and shares take in part of that weight."]}, "run_times": {"this_property": ["Our DFT code, r²SCAN single point with density of states (9 atoms, 180 k-points, 1,584-point k-mesh for the density of states): 15 s on 16 vCPUs (AMD EPYC)."]}}